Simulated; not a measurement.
{"step": "SiClI2* → SiI2* + Cl*", "face": "IrSi(011)", "about": "Part of a network of reactions for the thermal atomic layer deposition of IrSi on itself. The slab was cut from the crystal at rev-vdW-DF2's lattice (a = 5.556, b = 3.295, c = 6.265 Å), and is 7.4 Å thick, with its lowest 50% of atoms held and Si outermost. In rev-vdW-DF2 it had the lowest surface energy, by only 1 to 3%, of 38 endings of 9 low-index faces that aren't polar, each in its smallest cell, at chemical potentials midway between those of the film's equilibria with its two neighbouring solids. In rev-vdW-DF2's tests of this slab with Cl, CO and an adatom, a finer k-mesh than the energies' moved an energy of adsorption by up to 0.03 eV (1.6%), and more held layers by 0.07 eV (4.1%), where the percentages are of those energies' mean size.", "method": "Plane-wave PAW DFT in our DFT code. rev-vdW-DF2 made the structures and vibrations, from starts that learned potentials proposed, and r²SCAN+rVV10, optB88-vdW and RPBE are single points on those structures. optB88-vdW is close kin to rev-vdW-DF2, so their agreement shows little, and RPBE has no dispersion, so it binds large fragments too weakly. A star marks what is adsorbed. Each fragment is alone in its cell on a clean face, where a film that grows is crowded and rough. Energies are electronic, with no zero-point energy unless they say so. The slab is Ir48Si48, with its lowest 48 atoms held, in a cell of 1.57 nm² by 25 Å, with a dipole correction. Its k-mesh is 2×2 shifted for structures and 2×2 shifted for energies, which are extrapolated from a Gaussian smearing of 0.2 eV. Each energy had a search for lower electronic states. rev-vdW-DF2's also tested for a magnet, and the other methods have spin only where it found one. Wavenumbers are with the slab held still, so by the reduced mass the stretch of a bond to one of its atoms is too low, by up to about half where that atom is much the lighter. Reactants and products are each at their lowest found, and apart, from runs that aren't among those timed here. Atoms count as bonded within 1.22 times the sum of their covalent radii plus 0.1 Å, and hollows of different stacking aren't told apart.", "search": "The learned potential PET-MAD began 18 scans and 40 guesses with the bonds half made, and refined the lowest, which it also tried at 24 other places. Another learned potential climbed from 32 copies of the lowest tops. DFT tried 2 of the lowest paths, and a lower one may exist. Moves between sites and conformers are taken to be faster than the step. One calculator jumped between all these structures, which is the likely cause of any warning on its trajectory's energy.", "known_errors": ["Against 15 barriers of small molecules on Ru, Rh, Ir and NiAl, derived from measurements (three are those of functionals that match molecular beams, one of them RPBE), the mean absolute error was 0.41 eV (46% of the mean size) in rev-vdW-DF2, 0.50 (55%) in r²SCAN+rVV10, 0.35 (39%) in optB88-vdW and 0.16 (18%) in RPBE. On average rev-vdW-DF2 put the 7 from the gas 0.56 eV (77%) too low, the 5 splittings on the surface 0.29 eV (31%) too low and the 3 recombinations 0.28 eV (22%) too high. In rev-vdW-DF2, 29 differences between them of over 0.2 eV (0.87 on average) were 58% off, and 86% had the right sign. So rev-vdW-DF2 missed our pass mark (0.2 eV and 25%, with differences under 50% off and 85% right in sign). RPBE met it. Trends between faces are barely tested. No measured case had a halogen, a precursor or a large ligand, or was on Mo or a silicide.", "A random 162 steps were searched again on PET-MAD alone, about three times as hard and from another seed. In rev-vdW-DF2 its top was over 0.1 eV lower (about 14% of a typical barrier) in 24, and that much higher in 11. Only 10 of the lower ones were converged saddles that lead to the products, and those were at most 0.5 eV lower.", "As a test of the program alone, VASP made r²SCAN+rVV10 single points on the same structures for 1099 steps of smaller fragments without spin. Its barriers differed from our DFT code's by a mean 0.004 eV (0.6% of their mean size), and by at most 0.03."], "outcome": "The top is a saddle that was converged on DFT's forces, with a negative curvature along its mode. DFT relaxations from its two sides gave the structures before and after it. Those could stop at 0.05 eV/Å, so either may be a shelf and no true minimum.", "top_above_the_reactants_eV": {"rev-vdW-DF2": 0.1, "r²SCAN+rVV10": 0.14, "optB88-vdW": 0.13, "RPBE": 0.2, "range": "0.10 eV, 70% of their mean size (0.04 eV without RPBE)"}, "reaction_energy_eV": {"rev-vdW-DF2": -0.69, "r²SCAN+rVV10": -0.81, "optB88-vdW": -0.65, "RPBE": -0.72, "range": "0.16 eV, 22% of their mean size (0.16 eV without RPBE)", "signs": "agree"}, "rates": {"about": "By transition-state theory, at kT/h over the highest in free energy of the top and the two sides, with no tunnelling, diffusion or count of equivalent paths. Where two fragments meet, a constant is per site, and is to be multiplied by both coverages. The adsorbate's atoms vibrate harmonically on a rigid slab, with imaginary modes and those under 50 cm⁻¹ raised to that, which understates the entropy of what is loosely bound.", "°C": [200, 300, 400], "forward": {"rev-vdW-DF2_zero_point_change_to_the_top_eV": -0.02, "rev-vdW-DF2_prefactor_over_the_top_at_300_°C_per_s": "3.9e+12", "log10_rate_constant_per_s": {"rev-vdW-DF2": [11.7, 11.9, 12.0], "r²SCAN+rVV10": [11.3, 11.5, 11.7], "optB88-vdW": [11.4, 11.6, 11.8], "RPBE": [10.6, 10.9, 11.2], "range": [1.1, 1.0, 0.8], "range_without_RPBE": [0.4, 0.4, 0.3]}}, "backward": {"rev-vdW-DF2_zero_point_change_to_the_top_eV": -0.02, "rev-vdW-DF2_prefactor_over_the_top_at_300_°C_per_s": "3.8e+12", "log10_rate_constant_per_s": {"rev-vdW-DF2": [4.3, 5.8, 6.8], "r²SCAN+rVV10": [2.6, 4.4, 5.6], "optB88-vdW": [4.4, 5.9, 6.9], "RPBE": [2.9, 4.6, 5.8], "range": [1.8, 1.5, 1.3], "range_without_RPBE": [1.8, 1.5, 1.3]}}}, "in_rev-vdW-DF2": {"apart": {"SiClI2*": "Si to 1 Ir; I to 1 Si (×2)", "Cl*": "Cl to 1 Si", "SiI2*": "Si to 2 Ir; I to 1 Si"}, "along_the_path": {"before": {"eV_against_the_top_on_the_structures_mesh": -0.03, "parting_Cl1–Si2_Å": 2.17, "bonded": "Si to 1 Ir; I to 1 Si (×2)"}, "top": {"eV_against_the_top_on_the_structures_mesh": 0.0, "parting_Cl1–Si2_Å": 2.36, "bonded": "Cl to 1 Si; Si to 1 Ir; I to 1 Si (×2)"}, "after": {"eV_against_the_top_on_the_structures_mesh": -0.85, "parting_Cl1–Si2_Å": 3.92, "bonded": "Cl to 1 Si; Si to 2 Ir; I to 1 Si"}}, "at_the_top": {"bonds_to_the_slab_Å": {"Cl1–Si(s)": [2.4], "Si2–Ir(s)": [2.27], "I3–Si(s)": [3.06], "I4–Si(s)": [3.08]}, "own_bonds_Å": {"Cl1–Si2": 2.36, "Si2–I3": 2.56, "Si2–I4": 2.55}, "bader_charge_e": 0.1, "bader_charges_e": {"Cl1": -0.67, "Si2": 1.43, "I3": -0.32, "I4": -0.35}, "work_function_eV": {"clean": 4.95, "with_it": 4.75}, "d_band_centre_of_the_bonded_atoms_when_clean_eV": -2.08, "largest_move_of_a_slab_atom_Å": 0.12, "wavenumbers_cm-1": "12 22 37 46 57 75 99 114 136 254 305 414", "structure_Å": "Cl1 0.00 0.00 2.41; Si2 -2.17 -0.02 1.47; I3 -3.00 2.02 2.77; I4 -2.97 -2.02 2.84; Si(s) 0.61 -0.14 0.09; Ir(s) -1.73 -0.46 -0.72; Si(s) -4.11 2.84 0.03; Si(s) -1.97 -2.78 0.03"}}, "doubts": ["Some of these results are doubtful; see the notes after them."], "notes_on_the_results": {"doubts": ["On a rigid slab the saddle has no imaginary mode, so its lowest one is left out of the rates."]}, "run_times": ["a search for a fragment's poses with the learned potential PET-MAD (100 atoms): 497 s on 16 vCPUs (Intel Xeon).", "a search for a step's saddles with the learned potential PET-MAD (100 atoms): 937 s on 16 vCPUs (Intel Xeon).", "rev-vdW-DF2 search for a saddle and its ends in our DFT code, with the learned potential PET-MAD choosing the steps (100 atoms): 686 s on 16 vCPUs (AMD EPYC).", "rev-vdW-DF2 relaxation of a slab in our DFT code (96 atoms): 55 s on 16 vCPUs (AMD EPYC).", "rev-vdW-DF2 single point on a slab in our DFT code, with a search for lower electronic states, 3 runs (96 to 100 atoms): 29 to 368 s each on 16 vCPUs (AMD EPYC, Intel Xeon).", "r²SCAN+rVV10 single point on a slab in our DFT code, with a search for lower electronic states, 2 runs (96 to 100 atoms): 116 to 402 s each on 16 vCPUs (AMD EPYC, Intel Xeon).", "optB88-vdW single point on a slab in our DFT code, with a search for lower electronic states, 2 runs (96 to 100 atoms): 31 to 137 s each on 16 vCPUs (AMD EPYC, Intel Xeon).", "RPBE single point on a slab in our DFT code, with a search for lower electronic states, 2 runs (96 to 100 atoms): 21 to 29 s each on 16 vCPUs (AMD EPYC).", "searches for saddles and their ends with a learned potential, and not DFT (100 atoms): 21 s on one shared H100.", "rev-vdW-DF2 force constants of an adsorbate by finite differences in our DFT code (100 atoms): 456 s on 16 vCPUs (AMD EPYC)."]}